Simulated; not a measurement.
{"formula": "Mn2Ge", "space_group": "P6_3/mmc", "property": "surface energy and work function", "of": {"face": "(0 0 0 1)", "terminations": ["MnGe, with Mn at 1.32 Å beneath it as cut", "Mn, with MnGe at 1.35 Å and Mn at 2.70 Å beneath it as cut"]}, "method": {"name": "r²SCAN on a slab", "program": "dft", "known_error": "In our r²SCAN tests on four faces of Fe and Ni, work functions were 0.25 to 1.0 eV too low, and Fe's mean surface energy matched measurement; other magnets' are untested."}, "notes": ["The slab was started in the crystal's magnetic order, and no other was tried at the face.", "The surface stress is rough: in our test on one face of a metal, it went from 0.8 to 1.9 N/m with the mesh and the thickness.", "The moments are sizes, for each element's outermost atoms, however deep those lie. Each is within a sphere whose radius is about 0.4 of its atom's shortest bond, so a change in that bond at the face changes the value by that alone.", "The cut breaks 30.9 Mn–Ge (2.67 to 2.83 Å) and 24.7 Mn–Mn (2.64 to 2.85 Å) bonds per nm², for the two new faces together.", "The slab's two sides differ, so its energy and stress are their means, and any pair of numbers is in the order of the terminations.", "The slab is bare and stoichiometric. A learned potential (PET-OMat) chose its cut and starting positions, from which r²SCAN relaxed it, with its middle held. A reconstruction may have been missed, and no other thickness was tried.", "The remaining notes are on the crystal's structure and ground state.", "A real form can lie above another if it is made at high pressure or temperature. DFT can also misrank two forms, as r²SCAN puts rutile above anatase, and hcp Co above bcc.", "A non-collinear magnetic order, of which none was calculated, may be lower.", "r²SCAN can give a metal moments that are too large, or that the real one lacks, and can choose the wrong order.", "r²SCAN's large moments on Mn made several metals' volumes over 5% too large in our tests."], "caution": "The crystal's structure or ground state is in some doubt; see the notes after the results.", "values": {"mean_surface_energy_J_per_m2": 1.25, "work_function_eV": [4.28, 3.4], "mean_tensile_surface_stress_averaged_over_directions_N_per_m": 0.8, "outer_atoms_move_out_from_slab_middle_A": [{"Mn": -0.04, "Ge": -0.06}, {"Mn": -0.05}], "moment_within_spheres_of_topmost_atoms_μB": [{"Mn": 3.68}, {"Mn": 4.09}], "their_moment_within_spheres_in_the_crystal_μB": [{"Mn": 3.31}, {"Mn": 3.69}]}, "structure": {"cell": {"a": 4.325, "c": 5.344}, "sites": [["Mn", "2a", 0, 0, 0], ["Mn", "2c", "1/3", "2/3", 0.25], ["Ge", "2d", "1/3", "2/3", 0.75]], "relaxed_in": "r²SCAN", "starting_structure": "a calculated one from the Materials Project", "slab": {"atoms": 24, "thickness_A": 10.7, "surface_cell": {"a": 4.29, "b": 7.54, "gamma": 90.0}}}, "ground_state": {"method": "r²SCAN", "program": "dft", "energy_above_hull_meV_per_atom": 29, "magnetic_order": "antiferromagnetic"}, "notes_on_the_results": {"notes": ["Another cut of this face gives 1.22 J/m², as the mean of its two sides.", "The remaining notes are on the crystal's structure and ground state.", "Another structure of this formula, one built by analogy with a form of Ni₂Ge, in space group Pnma, lies 15 meV per atom below the crystal.", "In its magnetic order, a distortion strains the crystal by up to 0.7% and shifts atoms by up to 0.04 Å, which is averaged out in the structure that is given."]}, "run_times": {"this_property": ["The learned potential PET-OMat, first guess at the structure, which DFT may not use (12 atoms): 9 s on 4 vCPUs (Intel Xeon).", "The learned potential PET-OMat, screening and relaxations of candidate slabs, 3 runs (at most 96 atoms): from 35 s (1 face) to 4.0 min (13 faces) on 16 vCPUs (Intel Xeon), summing to 5.8 min.", "r²SCAN relaxation in a fixed cell, 6 runs (spin-polarised, cell with vacuum): from 3.2 min (24 atoms, 45 k-points, 4 steps) to 28 min (48 atoms, 27 k-points, 7 steps) on 16 vCPUs (AMD EPYC), summing to 88 min.", "r²SCAN single point, 11 runs (spin-polarised): from 47 s (12 atoms, 1,408 k-points) to 25 min (48 atoms, 52 k-points, cell with vacuum) on 16 vCPUs, summing to 1.7 h.", "Together these used 52 vCPU-hours.", "These runs were for 6 cuts of its faces together."]}}